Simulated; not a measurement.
{"formula": "Eu3In2P4", "space_group": "Pnnm", "property": "relaxed structure and ground state", "method": {"name": "r²SCAN", "program": "VASP 6.6.1", "in_general": "The crystal is relaxed with density functional theory in VASP, a plane-wave PAW code, using r²SCAN, a meta-GGA functional, with spin. DFT starts from a learned potential's guess (PET-MAD or PET-OMat) where that lies near the starting structure, and from the starting structure too where the guess goes far. A few collinear magnetic orders are tried wherever a moment survives, and the relaxation keeps the starting symmetry unless such an order lowers it. All this is at 0 K, for perfectly ordered crystals, without zero-point energy, spin–orbit coupling, a Hubbard U or long-range dispersion forces. VASP gives the energies, forces and stresses, and our own optimiser moves the atoms and the cell, with the stress corrected for the finite cutoff.", "caveats": ["r²SCAN can make the volume of a compound of divalent Eu 5% too small. It also binds trivalent Eu too weakly, by about 0.6 eV for each Eu atom beyond its usual error, in our test against measurement."]}, "notes": ["r²SCAN can make the volume of a compound of divalent Eu 5% too small. It also binds trivalent Eu too weakly, by about 0.6 eV for each Eu atom beyond its usual error, in our test against measurement."], "structure": {"cell": {"a": 6.613, "b": 15.98, "c": 4.283}, "sites": [["Eu", "2a", 0, 0, 0], ["Eu", "4g", 0.2926, 0.1976, 0], ["In", "4g", 0.1409, 0.4118, 0], ["P", "4g", 0.2327, 0.8304, 0], ["P", "4g", 0.2464, 0.5693, 0]], "relaxed_in": "r²SCAN", "starting_structure": "a measured one from the Crystallography Open Database", "before_relaxation": {"space_group": "Pnnm", "cell": {"a": 6.699, "b": 16.097, "c": 4.271}, "sites": [["Eu", "2a", 0, 0, 0], ["Eu", "4g", 0.2901, 0.1985, 0], ["In", "4g", 0.1376, 0.4138, 0], ["P", "4g", 0.2395, 0.8324, 0], ["P", "4g", 0.2425, 0.5687, 0]]}}, "values": {"volume_Å3_per_atom": 25.15, "density_g_per_cm3": 5.94, "formation_energy_eV_per_atom": -1.046, "cohesive_energy_eV_per_atom": 3.84, "band_gap_eV": 0.0, "magnetic_order": "ferromagnetic", "net_spin_moment_μB_per_formula_unit": 20.96, "largest_atomic_spin_moment_μB": 6.79}, "measured": ["Measured at 90 K: a = 6.699 Å, b = 16.097 Å and c = 4.271 Å (Jiang et al., Inorganic Chemistry, 2005; COD 4309280). The relaxed volume is 1.7% smaller. In the measured cell, the relaxed fractional coordinates put every atom within 0.06 Å of its measured place."], "notes_on_the_results": {"notes": ["Relaxed Eu₃In₂P₄: space group Pnnm, 18 atoms in the primitive cell, 25.15 Å³ per atom, 5.94 g/cm³", "Neighbours: Eu1 has 6 P (4 at 2.94 and 2 at 3.12 Å), 4 In at 3.49 Å and 2 Eu at 3.70 Å [EuP₆ octahedron, angles 86 to 94°]. Eu2 has 6 P at 2.98 to 3.50 Å, 3 In (1 at 3.57 and 2 at 3.60 Å) and 1 Eu at 3.70 Å [EuP₆ octahedron, uneven bonds, angles 80 to 99°]. In has 4 P (1 at 2.58, 1 at 2.61 and 2 at 2.64 Å), 1 In at 3.38 Å and 5 Eu (2 at 3.49, 1 at 3.57 and 2 at 3.60 Å) [InP₄ tetrahedron, angles 99 to 113°]. P1 has 2 In at 2.64 Å (108° apart) and 5 Eu at 3.02 to 3.50 Å. P2 has 2 In at 2.58 and 2.61 Å (81° apart) and 4 Eu (2 at 2.94 and 2 at 2.98 Å).", "Formation energy: −1.046 eV per atom, from distorted bcc Eu (space group Cmme, antiferromagnetic in r²SCAN), tetragonal In (space group I4/mmm) and black P (space group Cmce; measured enthalpies usually start from red P or else from white P, which lies higher).", "Magnetism: ferromagnetic, with a net moment of 20.96 μB per formula unit (μ₀M = 1.079 T). The moments within atomic spheres, whose radii are about 0.4 of each atom's shortest bond and so grow with it, are Eu1 6.73, Eu2 6.79, P1 −0.04, P2 −0.05 μB.", "This is the lowest state found from nine collinear starts (one more did not converge). On the structure relaxed from parallel spins, rougher runs with fewer k-points give the states these energies in meV per Eu, by the share of pairs that are opposed: parallel, 0; half of Eu1–Eu2 at 3.70 Å, 1/3 of Eu2–Eu2 at 4.28 Å and none of Eu1–Eu1 at 4.28 Å, +11.2; none of Eu1–Eu2 at 3.70 Å, 2/3 of Eu2–Eu2 at 4.28 Å and none of Eu1–Eu1 at 4.28 Å, +12.1; all of Eu1–Eu2 at 3.70 Å, none of Eu2–Eu2 at 4.28 Å and none of Eu1–Eu1 at 4.28 Å, +18.8. The list leaves out further states, from +18.7 up.", "Band gap (r²SCAN): none, as the valence and conduction bands overlap, by at least 0.13 eV. The density of states at the Fermi level, averaged over about 0.1 eV, is 0.15 per eV per atom. Its spin polarisation is 70%, in favour of the majority spin. It isn't a half-metal: the minority spin has a gap of 1.19 eV, but the Fermi level lies 0.09 eV above it. But r²SCAN puts europium's filled 4f states too high, which often closes a gap, and makes what is said of the two spins unreliable. The electrons here nearly fill whole bands, so the real crystal may well be a semiconductor."], "on_the_method": {"caveats": ["The density of states at the Fermi level, averaged over about 0.1 eV, is 0.15 per eV per atom. Its spin polarisation is 70%, in favour of the majority spin. It isn't a half-metal: the minority spin has a gap of 1.19 eV, but the Fermi level lies 0.09 eV above it. But r²SCAN puts europium's filled 4f states too high, which often closes a gap, and makes what is said of the two spins unreliable."]}}, "run_times": {"this_calculation": ["VASP, r²SCAN single point (18 atoms, 12 k-points, spin-polarised, light settings): 36 min on 4 vCPUs (AMD EPYC).", "VASP, r²SCAN single point, 13 runs (spin-polarised): from 25 min (18 atoms, 48 k-points, light settings) to 4.7 h (36 atoms, 32 k-points, light settings) on 16 vCPUs, summing to 20 h.", "The learned potential PET-OMat, finite-difference Hessian to precondition DFT's relaxation, 2 runs (18 atoms): 11 to 12 s each on 4 vCPUs.", "VASP, r²SCAN relaxation (18 atoms, 48 k-points, spin-polarised, 5 steps): 2.1 h on 16 vCPUs (AMD EPYC).", "VASP, r²SCAN relaxation (18 atoms, 100 k-points, spin-polarised, 3 steps): 64 min on 32 vCPUs (AMD EPYC).", "VASP, r²SCAN single point, unfinished (72 atoms, 16 k-points, spin-polarised, light settings): 6.0 h on 16 vCPUs (AMD EPYC).", "VASP, r²SCAN single point with band energies (18 atoms, 100 k-points, bands at 98 k-points, spin-polarised): 3.9 h on 16 vCPUs (AMD EPYC).", "Together these used 546 vCPU-hours."]}}